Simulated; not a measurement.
{"formula": "BiOSe", "space_group": "I4/mmm", "property": "electronic permittivity and Born charges", "method": {"name": "HSE06 perturbation theory, with the ions held, on the structure from r²SCAN", "program": "dft", "known_error": "In our tests of HSE06 on 19 crystals without moments, the electronic permittivity was typically 2% from the measured one, and at worst 35% too low."}, "notes": ["Those differ slightly, which adds to the error of any difference between the runs, and can by itself fail a check.", "The indices and the reflectance, at normal incidence, hold well below the gap and above the vibrations, and the polarisability is by Clausius and Mossotti's relation. A single permittivity is a mean over directions, and the single index and the reflectance follow from the mean electronic permittivity. The principal indices are listed lowest first, and the birefringence is their spread.", "Tensors have x along a and y in the plane of a and b, and a Born tensor is that of the atom at its site's listed position, with a row for each direction of the field.", "The structure's stability wasn't tested in HSE06.", "The values leave out spin–orbit coupling.", "The remaining notes are on the crystal's structure and ground state.", "With spin–orbit coupling a gap in r²SCAN is usually too narrow, so it needn't be nearer the real one than the gap without."], "caution": "Some of these results are doubtful; see the notes after them.", "structure": {"cell": {"a": 3.994, "c": 15.541}, "sites": [["Bi", "4e", 0, 0, 0.1694], ["O", "4d", 0, 0.5, 0.25], ["Se", "4e", 0, 0, 0.4245]], "relaxed_in": "r²SCAN", "starting_structure": "a calculated one from the Alexandria database"}, "values": {"electronic_permittivity": 9.77, "refractive_index": 3.12, "principal_refractive_indices": [2.944, 3.212, 3.212], "birefringence": 0.268, "reflectance_below_the_gap": 0.265, "electronic_polarisability_Å3_per_formula_unit": 11.0, "electronic_permittivity_tensor": [[10.3, 0, 0], [0, 10.3, 0], [0, 0, 8.67]], "born_charges_e": [{"site": "Bi", "mean": 5.78, "tensor": [[6.4, 0, 0], [0, 6.4, 0], [0, 0, 4.53]]}, {"site": "O", "mean": -3.94, "tensor": [[-4.13, 0, 0], [0, -4.13, 0], [0, 0, -3.57]]}, {"site": "Se", "mean": -1.84, "tensor": [[-2.27, 0, 0], [0, -2.27, 0], [0, 0, -0.97]]}]}, "ground_state": {"method": "r²SCAN", "program": "dft", "energy_above_hull_meV_per_atom": 39, "magnetic_order": "none"}, "notes_on_the_results": {"notes": ["Where the gap without exact exchange is narrow or closed, as it is here, HSE06's electronic permittivity can be far off. In our test on PbS, as HSE06 relaxed it, it was 24% too low.", "The remaining notes are on the crystal's structure and ground state.", "Spin–orbit coupling narrows the gap in r²SCAN little, if at all. In our tests on such compounds of Pb, Bi or Po, that gap was typically 20 to 30% narrower than HSE06's, which may itself be too wide."]}, "run_times": {"this_property": ["HSE06 single point (6 atoms, 64 k-points): 11 s on 16 vCPUs (AMD EPYC).", "HSE06 DFPT permittivity and Born charges with their ground state (6 atoms, 64 k-points): 8.8 min on 16 vCPUs (AMD EPYC).", "HSE06 DFPT permittivity and Born charges with their ground state (6 atoms, 243 k-points, 400-point k-mesh for the field's response in a reduced basis, 5,760-point k-mesh for the sum of the electric susceptibility, 18-point k-mesh for the exact exchange in that response): 11 min on 32 vCPUs (AMD EPYC).", "r²SCAN DFPT permittivity and Born charges with their ground state (6 atoms, 64 k-points): 46 s on 4 vCPUs (AMD EPYC).", "r²SCAN DFPT permittivity and Born charges with their ground state (6 atoms, 243 k-points, 1,125-point k-mesh for the density and further k-points of its own for the field's response): 49 s on 16 vCPUs (AMD EPYC).", "Together these used 8.3 vCPU-hours."]}}